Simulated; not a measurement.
{"formula": "SrFePuO6", "space_group": "P-31c", "property": "magnetic ground state among collinear orders", "method": {"name": "r²SCAN+U (U = 2.5 eV on Fe)", "program": "dft", "known_error": "On oxides and halides with a U in our tests, it told rightly whether a magnet has a net moment or is an antiferromagnet in 158 of 184, missed measured ordered moments by 0.3 μB on average, and gave an order to 10 of 11 that really have none."}, "notes": ["The moments are spins alone, and a site's is that within a sphere whose radius is about 0.4 of its atom's shortest bond.", "The values with spin–orbit coupling rest on a further run, with no atom moved and the spins started along c. All the others leave it out. A small change in an actinide's spin doesn't show that the coupling matters little.", "A partly filled 5f shell has several states in r²SCAN, and a calculation can end in one that is up to 0.1 eV per atom above the lowest, with another gap and another ranking of the magnetic orders.", "The moments on plutonium are the spins alone, without the orbital moment, which opposes the spin and is usually as large or larger. The real moments on plutonium, and their order, may be quite different, or they may vanish.", "r²SCAN puts the filled 5f levels of plutonium too high and the empty ones too low, so the real gap may be much wider than r²SCAN's, as it was by 1.5 to 2 eV in our tests of three dioxides.", "With spin–orbit coupling a gap in r²SCAN+U is usually too narrow, so it needn't be nearer the real one than the gap without."], "caution": "Some of these results are doubtful; see the notes after them.", "values": {"magnetic_order": "ferromagnetic", "kind_of_order_is_decided_in_this_method": false, "net_moment_μB_per_formula_unit": 6.0, "magnetisation_T": 0.53, "site_moments_μB": {"Fe": 3.96, "Pu": 1.21, "O": 0.05}, "with_spin_orbit": {"sizes_of_spin_moments_μB": {"Fe": 3.96, "Pu": 1.1}, "net_spin_moment_μB_per_formula_unit": 5.95}, "without_it_on_the_same_k_points": {"sizes_of_spin_moments_μB": {"Fe": 3.96, "Pu": 1.21}, "net_spin_moment_μB_per_formula_unit": 6.0}, "list_of_orders": [{"order": "parallel spins", "energy_meV_per_magnetic_atom": 0}, {"order": "spins opposed in none of the Fe–Pu pairs at 3.08 Å and half at 5.36 Å", "energy_meV_per_magnetic_atom": 0.1}, {"order": "spins opposed in none of the Fe–Pu pairs at 3.08 Å and all at 5.36 Å", "energy_meV_per_magnetic_atom": 0.1}, {"order": "spins opposed in 1/3 of the Fe–Pu pairs at 3.08 Å and none at 5.36 Å", "energy_meV_per_magnetic_atom": 1.4}, {"order": "spins opposed in all of the Fe–Pu pairs at 3.08 Å and none at 5.36 Å", "energy_meV_per_magnetic_atom": 7.4}, {"order": "Fe opposed to Pu (spins opposed in all of the Fe–Pu pairs at 3.08 Å and all at 5.36 Å)", "energy_meV_per_magnetic_atom": 7.7}]}, "structure": {"cell": {"a": 5.334, "c": 10.715}, "sites": [["Sr", "2b", 0, 0, 0], ["Fe", "2c", "1/3", "2/3", 0.25], ["Pu", "2d", "2/3", "1/3", 0.25], ["O", "12i", 0.0042, 0.371, 0.6481]], "relaxed_in": "r²SCAN+U (U = 2.5 eV on Fe)", "starting_structure": "a calculated one from the Alexandria database"}, "ground_state": {"method": "r²SCAN+U", "program": "dft", "energy_above_hull_meV_per_atom": 72}, "notes_on_the_results": {"notes": ["By their coarse meshes of k-points, the list's energies can be several meV off.", "The magnetic order is undecided, since the lowest states are too close to rank with confidence. One of them has opposed spins and no net moment, and the values are for another.", "This is the lowest state found from 13 collinear starts. The list's distances and energies, per Fe or Pu atom, are from rougher runs with fewer k-points, on the structure relaxed from parallel spins. The gap depends on the order: in r²SCAN+U and on the same k-points, another state, with opposed spins and no net moment, has a gap that is 0.07 eV wider. In the rougher runs, an opposed order at +1.4 meV per Fe or Pu atom has a gap in r²SCAN+U that is 0.12 eV wider than parallel spins'. The list leaves out further states, from +1.5 up."]}}